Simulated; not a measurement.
{"guest": "Pt", "face": "Pd(111)", "about": "Pt in place of Pd, from the face inwards. That bears on whether it gathers at the face of a growing film of Pd, or is buried in it.", "method": "Plane-wave PAW DFT in VASP 6.6.1, with its usual datasets at 450 eV. rev-vdW-DF2 made the structures, from the proposals of the learned potential PET-MAD. RPBE, BEEF-vdW and r²SCAN+rVV10 are single points on those, with all lengths scaled to each one's own lattice. The face is an ideal one, in a small cell with no other defect, and energies are electronic unless they say otherwise. The slab is Pd54, 11.3 Å thick with its lowest 18 atoms held, in a cell of 0.60 nm² by 24.8 Å. Its k-mesh is 3×3 for structures and 4×4 shifted for energies, which are extrapolated from a Gaussian smearing of 0.2 eV, and have a dipole correction. The slab's runs have no spin, and each state was tested for a magnet from one start in rev-vdW-DF2. Against rev-vdW-DF2's, lengths are +1.8% in RPBE, +1.8% in BEEF-vdW, -0.3% in r²SCAN+rVV10. The guest is counted from solid Pt, and the atom that it replaces from solid Pd.", "search": "One Pd atom was replaced in each of 3 of its planes. At each site, PET-MAD relaxed 32 starts up to 1.5 Å off the site, and DFT the lowest one or two that stayed within 2.4 Å of it and left the other atoms on theirs. Any structure in which whole planes of the film had slid was set aside, even if lower, since these values are for the unfaulted film. The guest may be lower between the atoms, on top of the face, or where a neighbour has filled the site, none of which is sought here, and nor is any barrier.", "known_errors": ["Our check against measurements, mostly quoted ones, had only lone atoms in pure metals, with no halogen and only two on a lattice site. It added the interstitials' zero-point energies. For the deepest H's energy against the enthalpy of solution in the bulk, in 14 cases (H), rev-vdW-DF2 was off by a mean 0.11 eV (24% of their mean size), and by 21% in the changes between them, which met our mark. The first figure is 42% in RPBE, 52% in BEEF-vdW and 23% in r²SCAN+rVV10. For the face's state against the deepest, beside the enthalpy of segregation, in 15 cases (C, S, Si and H), rev-vdW-DF2 was off by a mean 0.29 eV (23% of their mean size), and by 56% in the changes between them, which missed our mark. The first figure is 25% in RPBE, 25% in BEEF-vdW and 30% in r²SCAN+rVV10. Those on a lattice site were off by 0.70 eV (50%) and 0.75 eV (79%), against measurements that we had marked beforehand as weak.", "In random samples, the differences between a case's states and tops moved by a mean 0.01 eV (1% of their mean size) and at most 0.10 eV, in 174 cases, with two more k-points each way in rev-vdW-DF2. Lone atoms' formation energies then moved by a mean 0.01 eV (1% of their mean size) and at most 0.14 eV, in 171 cases. The Bader charges' grid wasn't tested.", "Our DFT code, a second code with its own datasets, differed on the energies between states and tops by a mean 0.02 eV (1% of their mean size) and at most 0.14 eV, in 122 cases, and in r²SCAN+rVV10 by a mean 0.02 eV (1% of their mean size) and at most 0.15 eV, in 122 cases. It didn't repeat the formation energies.", "On lattice sites, a larger slab moved those differences in rev-vdW-DF2 by a mean 0.11 eV (13% of their mean size) and at most 0.53 eV, in 18 cases, and the formation energies by a mean 0.09 eV (5% of their mean size) and at most 0.59 eV, in 20 cases.", "Between the atoms, a larger slab moved those differences in rev-vdW-DF2 by a mean 0.08 eV (4% of their mean size) and at most 0.37 eV, in 9 cases, and the formation energies by a mean 0.05 eV (4% of their mean size) and at most 0.20 eV, in 9 cases.", "With three times the starts, on the same potential, 1 of 119 states and 1 of 15 tops were new or over 0.05 eV lower."], "sites": [{"site_under_the_outermost_atoms_Å": 0.0, "the_guest_lies": "in the site", "formation_energy_eV": {"rev-vdW-DF2": 0.0, "RPBE": 0.0, "BEEF-vdW": 0.04, "r²SCAN+rVV10": -0.04, "range": "0.08 eV, of values near zero", "signs": "differ"}, "energy_over_that_at_4.5_Å_eV": {"rev-vdW-DF2": 0.1, "RPBE": 0.09, "BEEF-vdW": 0.11, "r²SCAN+rVV10": 0.08, "range": "0.03 eV, of values near zero", "signs": "agree"}, "in_rev-vdW-DF2": {"move_off_the_site_Å": 0.05, "height_over_the_clean_face's_outermost_atoms_Å": -0.05, "nearest_neighbours_Å": {"Pd": [2.74, 2.74, 2.74, 2.76, 2.76, 2.76, 2.76, 2.76, 2.76]}, "bader_charge_e": -0.2, "largest_move_of_a_film_atom_Å": 0.02, "it_and_its_neighbours_Å": "Pt 0.00 0.00 -0.05; Pd 1.39 0.80 -2.28; Pd -1.39 0.80 -2.28; Pd 0.00 -1.60 -2.28; Pd -1.38 2.39 0.01; Pd -2.76 0.00 0.01; Pd 2.76 0.00 0.01; Pd 1.38 2.39 0.01; Pd -1.38 -2.39 0.01; Pd 1.38 -2.39 0.01"}}, {"site_under_the_outermost_atoms_Å": 2.3, "the_guest_lies": "in the site", "formation_energy_eV": {"rev-vdW-DF2": -0.06, "RPBE": -0.05, "BEEF-vdW": -0.04, "r²SCAN+rVV10": -0.08, "range": "0.04 eV, of values near zero", "signs": "agree"}, "energy_over_that_at_4.5_Å_eV": {"rev-vdW-DF2": 0.04, "RPBE": 0.04, "BEEF-vdW": 0.03, "r²SCAN+rVV10": 0.04, "range": "0.01 eV, of values near zero", "signs": "too near zero to tell"}, "in_rev-vdW-DF2": {"move_off_the_site_Å": 0.01, "height_over_the_clean_face's_outermost_atoms_Å": -2.26, "nearest_neighbours_Å": {"Pd": [2.75, 2.75, 2.76, 2.76, 2.76, 2.77, 2.77, 2.77, 2.77, 2.77, 2.77, 2.77]}, "bader_charge_e": -0.13, "largest_move_of_a_film_atom_Å": 0.02, "it_and_its_neighbours_Å": "Pt 0.00 0.00 -2.26; Pd 1.38 0.80 -4.50; Pd -1.38 0.80 -4.50; Pd 0.00 -1.60 -4.50; Pd -1.38 -0.79 0.00; Pd 1.38 -0.79 0.00; Pd 0.00 1.60 0.00; Pd 2.77 0.00 -2.26; Pd -2.77 0.00 -2.26; Pd -1.38 -2.40 -2.26; Pd -1.38 2.40 -2.26; Pd 1.38 2.40 -2.26; Pd 1.38 -2.40 -2.26"}}, {"site_under_the_outermost_atoms_Å": 4.5, "the_guest_lies": "in the site", "formation_energy_eV": {"rev-vdW-DF2": -0.1, "RPBE": -0.08, "BEEF-vdW": -0.07, "r²SCAN+rVV10": -0.11, "range": "0.04 eV, of values near zero", "signs": "agree"}, "in_rev-vdW-DF2": {"move_off_the_site_Å": 0.01, "height_over_the_clean_face's_outermost_atoms_Å": -4.5, "nearest_neighbours_Å": {"Pd": [2.75, 2.75, 2.75, 2.76, 2.76, 2.76, 2.77, 2.77, 2.77, 2.77, 2.77, 2.77]}, "bader_charge_e": -0.15, "largest_move_of_a_film_atom_Å": 0.02, "it_and_its_neighbours_Å": "Pt 0.00 0.00 -4.50; Pd 1.38 -0.80 -2.26; Pd -1.38 -0.80 -2.26; Pd 0.00 1.60 -2.26; Pd -1.38 0.80 -6.76; Pd 1.38 0.80 -6.76; Pd 0.00 -1.60 -6.76; Pd -1.38 2.40 -4.51; Pd -2.77 0.00 -4.51; Pd 1.38 2.40 -4.51; Pd 2.77 0.00 -4.51; Pd -1.38 -2.40 -4.51; Pd 1.38 -2.40 -4.51"}}], "run_times": ["rev-vdW-DF2 single points on a crystal at several volumes in VASP, 2 runs (1 atoms): 353 to 374 s each on 16 vCPUs (AMD EPYC, Intel Xeon).", "RPBE single points on a crystal at several volumes in VASP, 2 runs (1 atoms): 21 to 25 s each on 16 vCPUs (AMD EPYC).", "BEEF-vdW single points on a crystal at several volumes in VASP, 2 runs (1 atoms): 225 to 467 s each on 16 vCPUs (AMD EPYC, Intel Xeon).", "r²SCAN+rVV10 single points on a crystal at several volumes in VASP, 2 runs (1 atoms): 84 to 132 s each on 16 vCPUs (AMD EPYC).", "a search with the learned potential PET-MAD, 4 runs (54 atoms): 36 to 61 s each on 16 vCPUs (AMD EPYC).", "rev-vdW-DF2 relaxation of a slab in VASP, with the learned potential PET-MAD choosing the steps, 5 runs (54 atoms): 638 to 1,040 s each on 16 vCPUs (AMD EPYC, Intel Xeon).", "rev-vdW-DF2 single point on a slab in VASP, with Bader's charges by critic2, 4 runs (54 atoms): 556 to 891 s each on 16 vCPUs (AMD EPYC, Intel Xeon).", "RPBE, BEEF-vdW and r²SCAN+rVV10 single points on a slab in VASP, 4 runs (54 atoms): 1,892 to 4,420 s each on 16 vCPUs (AMD EPYC, Intel Xeon).", "rev-vdW-DF2 test for spin in VASP, 4 runs (54 atoms): 1,462 to 2,160 s each on 16 vCPUs (AMD EPYC)."]}